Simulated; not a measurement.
{"formula": "MgAl2O4", "space_group": "R3m", "property": "band gap", "method": {"name": "HSE06, without phonons or spin–orbit coupling, but for the values that name the coupling", "program": "dft"}, "values": {"band_gap_eV": 6.49, "gap_type": "direct", "valence_top_at": "Γ", "conduction_bottom_at": "Γ", "least_direct_gap_eV": 6.49, "band_gap_with_spin_orbit_eV": 6.48}, "structure": {"cell": {"a": 5.689, "c": 14.059}, "sites": [["Mg", "3a", 0, 0, 0], ["Mg", "3a", 0, 0, 0.3768], ["Al", "3a", 0, 0, 0.6187], ["Al", "9b", 0.1711, 0.8289, 0.8309], ["O", "3a", 0, 0, 0.2385], ["O", "3a", 0, 0, 0.7529], ["O", "9b", 0.1531, 0.8469, 0.0927], ["O", "9b", 0.1731, 0.8269, 0.5744]], "relaxed_in": "r²SCAN", "starting_structure": "a calculated one from the Materials Project"}, "ground_state": {"method": "r²SCAN", "program": "dft", "energy_above_hull_meV_per_atom": 48, "band_gap_eV": 5.49, "magnetic_order": "none"}, "notes_on_the_results": {"notes": ["The gap with spin–orbit coupling is HSE06's, less the 0.01 eV that the coupling takes from the gap in r²SCAN on this structure.", "The remaining notes are on the crystal's structure and ground state.", "The crystal lies 48 meV per atom above another structure of this formula, a measured one (COD 9005807) in space group Fd-3m."], "on_the_method": {"known_error": "In our tests on 19 crystals other than halides to which it gave over 6 eV, HSE06 missed the measured gap, mostly an edge of absorption, by 0.65 eV on average, and was usually too narrow."}}, "run_times": {"this_property": ["HSE06 single point with band energies (14 atoms, 50 k-points, bands at 2 k-points): 14 s on 16 vCPUs (AMD EPYC).", "r²SCAN+SOC single point with band energies (14 atoms, 4×4×4 k-mesh, with a search for the band edges over many further k-points): 13 s on 16 vCPUs (AMD EPYC).", "Together these used 7.2 vCPU-minutes.", "Of these, the runs added for a study of the band edges with spin–orbit coupling (methods run: r²SCAN+SOC) used 3.5 vCPU-minutes.", "A calculation may also rest on runs that weren't added for it."]}}